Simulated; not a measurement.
{"material": "AlAs/ZnS₀.₆₈₇₅Te₀.₃₁₂₅ on GaAs(110)", "family": "junctions between semiconductors of different families", "design": {"substrate": "GaAs", "face": "110", "first": "AlAs", "second": "ZnS0.6875Te0.3125"}, "junction": "AlAs/ZnS₀.₆₈₇₅Te₀.₃₁₂₅ on GaAs(110)", "substrate": "GaAs", "face": "110", "method": "VASP. Each layer is strained to the substrate's lattice and relaxed in r²SCAN+rVV10. Its band edges are HSE06's, plus the shift that spin–orbit coupling gives the valence edge in r²SCAN. A superlattice of the two, relaxed in r²SCAN, lines them up. An alloy's conduction edge is the centre of its lowest unfolded valley. Its valence edge comes from the centre of its cell's three top levels, split again by the standard three-band formula, with its parents' calculated splitting under this strain and the cell's own strength of spin–orbit coupling.", "check_against_measurements": {"summary": "Against 14 measured junctions between families, the barrier for holes missed by 0.38 eV on average and by up to 0.75. Ten have germanium or its tin alloy as one side, six of them from one laboratory, and all ten steps came out too large in size. Only two join a III–V to a II–VI, and both came out about 0.2 eV too small. The other two, with silicon and copper chloride, came out 0.6 eV too small, and silicon-rich layers were left out of these rules after that was seen. Ten were measured on (001), where the offset depends on the interface's make-up, and all were calculated on (110). Barriers for electrons missed by 0.34 on average, their changes were no better than predicting none, and the gaps weren't scored.", "properties": {"barrier for holes": {"bar": "missed, with values 0.38 eV off on average against a bar of 0.34, though its error in a change is 0.17 where predicting no change has 0.49", "least_change_taken_as_resolved": "0.65 eV"}}, "failed": {"barrier for electrons": "an error in a change of 0.34 eV, against a bar of 0.17 and 0.33 for predicting no change"}}, "limits": "The atoms are at rest and the interfaces abrupt. Each layer is taken as coherent and uniform, whether or not it could be grown so. This method's gaps are mostly too small, by up to about 0.3 eV in cubic III–V compounds, 0.5 in cubic II–VI ones and 0.9 in ZnO, so it can close a narrow gap that is really open. Real interfaces between families mix and dope each other, which is left out. Against the centre of the top levels in cells of 256 atoms, in r²SCAN without spin–orbit coupling, an alloy's valence edge was mostly within 0.04 eV, but up to 0.12 too low in alloys of very unlike anions, whose highest, partly localised level lay up to 0.18 above it. The small cell also mixes the valleys, so the conduction edge can lie 0.3 eV above the cell's lowest level, and is then uncertain by about 0.1.", "definition": "A barrier is the step in energy that a carrier meets in passing from the first layer into the second, as the mean of the superlattice's two interfaces. For electrons it is the second layer's conduction edge less the first's, and for holes the first layer's valence edge less the second's.", "barriers_eV": {"HSE06": {"electrons": -0.167, "holes": 0.179}, "HSE06 with spin–orbit coupling": {"electrons": -0.167, "holes": 0.151}}, "alignment_as_calculated": "of type II, with electrons in the second layer and holes in the first, whose edges lie 1.80 eV apart, though its smaller barrier is near enough to zero for the method's error to change the type", "first_layer": {"material": "AlAs", "cell": "four atoms", "unstrained_a_by_Vegards_law_A": 5.665, "mean_strain_in_plane_percent": -0.25, "strain_along_growth_axis_percent": 0.19, "mean_tensile_stress_in_plane_GPa": -0.4, "mean_bond_lengths_A": {"Al–As": 2.451}, "band_gap_eV": {"HSE06": 2.063, "HSE06 with spin–orbit coupling": 1.969}, "HSE06_valleys_above_conduction_edge_eV": {"X": [0.01, 0.01, -0.0], "Δ": [0.16, 0.16, 0.15], "L": [0.86, 0.86, 0.82, 0.82], "Γ": [0.85]}, "r2SCAN_splitting_of_top_two_valence_bands_eV": 0.02, "structure_before_relaxing": {"cell_A": [[3.996, 0.0, 0.0], [0.0, 5.651, 0.0], [0.0, 0.0, 4.012]], "symbols": ["Al", "As", "Al", "As"], "positions_A": [[0.0, 0.0, 1.003], [0.0, 1.413, 3.009], [1.998, 2.826, 3.009], [1.998, 4.238, 1.003]]}, "structure_after_relaxing": {"cell_A": [[3.996, 0.0, 0.0], [0.0, 5.651, 0.0], [0.0, 0.0, 4.013]], "symbols": ["Al", "As", "Al", "As"], "positions_A": [[-0.0, 0.001, 1.003], [0.0, 1.411, 3.01], [1.998, 2.827, 3.01], [1.998, 4.237, 1.003]]}}, "second_layer": {"material": "ZnS0.6875Te0.3125", "cell": "one special quasirandom structure of 32 atoms", "unstrained_a_by_Vegards_law_A": 5.595, "mean_strain_in_plane_percent": 1.0, "strain_along_growth_axis_percent": -0.54, "mean_tensile_stress_in_plane_GPa": 1.4, "mean_bond_lengths_A": {"Zn–S": 2.37, "Zn–Te": 2.593}, "band_gap_eV": {"HSE06": 2.076, "HSE06 with spin–orbit coupling": 1.954}, "HSE06_valleys_above_conduction_edge_eV": {"Γ": [0.0], "L": [1.08, 1.08, 1.19, 1.2], "X": [1.21, 1.22, 1.21], "Δ": [1.33, 1.33, 1.32]}, "splitting_of_top_two_valence_bands_from_its_parents_under_this_strain_eV": 0.071, "small_cells_own_highest_level_above_the_valence_edge_eV": 0.156, "structure_before_relaxing": {"cell_A": [[7.992, 0.0, 0.0], [0.0, 11.302, 0.0], [0.0, 0.0, 7.865]], "symbols": ["Zn", "S", "Zn", "S", "Zn", "Te", "Zn", "S", "Zn", "S", "Zn", "S", "Zn", "S", "Zn", "Te", "Zn", "S", "Zn", "S", "Zn", "S", "Zn", "S", "Zn", "S", "Zn", "Te", "Zn", "Te", "Zn", "Te"], "positions_A": [[0.0, 0.0, 0.983], [0.0, 1.413, 2.95], [1.998, 2.826, 2.95], [1.998, 4.238, 0.983], [0.0, 0.0, 4.916], [0.0, 1.413, 6.882], [1.998, 2.826, 6.882], [1.998, 4.238, 4.916], [0.0, 5.651, 0.983], [0.0, 7.064, 2.95], [1.998, 8.476, 2.95], [1.998, 9.889, 0.983], [0.0, 5.651, 4.916], [0.0, 7.064, 6.882], [1.998, 8.476, 6.882], [1.998, 9.889, 4.916], [3.996, 0.0, 0.983], [3.996, 1.413, 2.95], [5.994, 2.826, 2.95], [5.994, 4.238, 0.983], [3.996, 0.0, 4.916], [3.996, 1.413, 6.882], [5.994, 2.826, 6.882], [5.994, 4.238, 4.916], [3.996, 5.651, 0.983], [3.996, 7.064, 2.95], [5.994, 8.476, 2.95], [5.994, 9.889, 0.983], [3.996, 5.651, 4.916], [3.996, 7.064, 6.882], [5.994, 8.476, 6.882], [5.994, 9.889, 4.916]]}, "structure_after_relaxing": {"cell_A": [[7.992, 0.0, 0.0], [0.0, 11.302, 0.0], [0.0, 0.0, 7.869]], "symbols": ["Zn", "S", "Zn", "S", "Zn", "Te", "Zn", "S", "Zn", "S", "Zn", "S", "Zn", "S", "Zn", "Te", "Zn", "S", "Zn", "S", "Zn", "S", "Zn", "S", "Zn", "S", "Zn", "Te", "Zn", "Te", "Zn", "Te"], "positions_A": [[0.147, 0.014, 1.15], [0.018, 1.576, 2.893], [1.984, 2.872, 2.946], [1.998, 4.246, 1.034], [-0.014, 0.177, 4.716], [0.014, 1.538, 6.907], [2.125, 3.032, 6.886], [1.991, 4.242, 4.864], [0.007, 5.561, 1.006], [0.024, 6.934, 2.933], [2.013, 8.3, 2.829], [2.008, 9.893, 1.052], [0.024, 5.591, 4.905], [0.059, 6.909, 6.914], [1.851, 8.474, 7.049], [1.997, 9.898, 4.883], [3.859, 0.14, 0.998], [3.969, 1.556, 2.931], [6.0, 2.846, 2.928], [6.0, 4.245, 1.033], [3.976, 0.288, 4.934], [3.967, 1.574, 6.925], [5.855, 2.996, 6.9], [5.995, 4.243, 4.866], [4.002, 5.466, 1.126], [3.96, 6.926, 2.924], [5.968, 8.146, 2.942], [5.984, 9.892, 1.03], [3.975, 5.493, 4.759], [3.98, 6.959, 6.896], [6.195, 8.306, 6.886], [5.97, 9.893, 4.869]]}}, "superlattice_before_relaxing": {"cell_A": [[7.992, 0.0, 0.0], [0.0, 11.302, 0.0], [0.0, 0.0, 31.793]], "symbols": ["Al", "As", "Al", "As", "Al", "As", "Al", "As", "Al", "As", "Al", "As", "Al", "As", "Al", "As", "Al", "As", "Al", "As", "Al", "As", "Al", "As", "Al", "As", "Al", "As", "Al", "As", "Al", "As", "Al", "As", "Al", "As", "Al", "As", "Al", "As", "Al", "As", "Al", "As", "Al", "As", "Al", "As", "Al", "As", "Al", "As", "Al", "As", "Al", "As", "Al", "As", "Al", "As", "Al", "As", "Al", "As", "Zn", "S", "Zn", "S", "Zn", "Te", "Zn", "S", "Zn", "S", "Zn", "S", "Zn", "S", "Zn", "Te", "Zn", "S", "Zn", "S", "Zn", "S", "Zn", "S", "Zn", "S", "Zn", "Te", "Zn", "Te", "Zn", "Te", "Zn", "S", "Zn", "S", "Zn", "Te", "Zn", "S", "Zn", "S", "Zn", "S", "Zn", "S", "Zn", "Te", "Zn", "S", "Zn", "S", "Zn", "S", "Zn", "S", "Zn", "S", "Zn", "Te", "Zn", "Te", "Zn", "Te"], "positions_A": [[0.0, 0.001, 1.003], [0.0, 1.411, 3.01], [1.998, 2.827, 3.01], [1.998, 4.237, 1.003], [0.0, 0.001, 5.017], [0.0, 1.411, 7.023], [1.998, 2.827, 7.023], [1.998, 4.237, 5.017], [0.0, 0.001, 9.03], [0.0, 1.411, 11.037], [1.998, 2.827, 11.037], [1.998, 4.237, 9.03], [0.0, 0.001, 13.044], [0.0, 1.411, 15.05], [1.998, 2.827, 15.05], [1.998, 4.237, 13.044], [0.0, 5.652, 1.003], [0.0, 7.062, 3.01], [1.998, 8.478, 3.01], [1.998, 9.888, 1.003], [0.0, 5.652, 5.017], [0.0, 7.062, 7.023], [1.998, 8.478, 7.023], [1.998, 9.888, 5.017], [0.0, 5.652, 9.03], [0.0, 7.062, 11.037], [1.998, 8.478, 11.037], [1.998, 9.888, 9.03], [0.0, 5.652, 13.044], [0.0, 7.062, 15.05], [1.998, 8.478, 15.05], [1.998, 9.888, 13.044], [3.996, 0.001, 1.003], [3.996, 1.411, 3.01], [5.994, 2.827, 3.01], [5.994, 4.237, 1.003], [3.996, 0.001, 5.017], [3.996, 1.411, 7.023], [5.994, 2.827, 7.023], [5.994, 4.237, 5.017], [3.996, 0.001, 9.03], [3.996, 1.411, 11.037], [5.994, 2.827, 11.037], [5.994, 4.237, 9.03], [3.996, 0.001, 13.044], [3.996, 1.411, 15.05], [5.994, 2.827, 15.05], [5.994, 4.237, 13.044], [3.996, 5.652, 1.003], [3.996, 7.062, 3.01], [5.994, 8.478, 3.01], [5.994, 9.888, 1.003], [3.996, 5.652, 5.017], [3.996, 7.062, 7.023], [5.994, 8.478, 7.023], [5.994, 9.888, 5.017], [3.996, 5.652, 9.03], [3.996, 7.062, 11.037], [5.994, 8.478, 11.037], [5.994, 9.888, 9.03], [3.996, 5.652, 13.044], [3.996, 7.062, 15.05], [5.994, 8.478, 15.05], [5.994, 9.888, 13.044], [0.147, 0.014, 17.203], [0.018, 1.576, 18.947], [1.984, 2.872, 18.999], [1.998, 4.246, 17.087], [7.978, 0.177, 20.77], [0.014, 1.538, 22.96], [2.125, 3.032, 22.939], [1.991, 4.242, 20.918], [0.007, 5.561, 17.06], [0.024, 6.934, 18.986], [2.013, 8.3, 18.882], [2.008, 9.893, 17.106], [0.024, 5.591, 20.958], [0.059, 6.909, 22.968], [1.851, 8.474, 23.102], [1.997, 9.898, 20.937], [3.859, 0.14, 17.052], [3.969, 1.556, 18.984], [6.0, 2.846, 18.982], [6.0, 4.245, 17.086], [3.976, 0.288, 20.988], [3.967, 1.574, 22.978], [5.855, 2.996, 22.953], [5.995, 4.243, 20.92], [4.002, 5.466, 17.18], [3.96, 6.926, 18.977], [5.968, 8.146, 18.996], [5.984, 9.892, 17.084], [3.975, 5.493, 20.812], [3.98, 6.959, 22.949], [6.195, 8.306, 22.94], [5.97, 9.893, 20.922], [0.147, 0.014, 25.073], [0.018, 1.576, 26.816], [1.984, 2.872, 26.869], [1.998, 4.246, 24.957], [7.978, 0.177, 28.639], [0.014, 1.538, 30.83], [2.125, 3.032, 30.809], [1.991, 4.242, 28.787], [0.007, 5.561, 24.929], [0.024, 6.934, 26.856], [2.013, 8.3, 26.752], [2.008, 9.893, 24.975], [0.024, 5.591, 28.828], [0.059, 6.909, 30.837], [1.851, 8.474, 30.972], [1.997, 9.898, 28.806], [3.859, 0.14, 24.921], [3.969, 1.556, 26.854], [6.0, 2.846, 26.851], [6.0, 4.245, 24.956], [3.976, 0.288, 28.857], [3.967, 1.574, 30.848], [5.855, 2.996, 30.823], [5.995, 4.243, 28.789], [4.002, 5.466, 25.049], [3.96, 6.926, 26.847], [5.968, 8.146, 26.865], [5.984, 9.892, 24.954], [3.975, 5.493, 28.682], [3.98, 6.959, 30.819], [6.195, 8.306, 30.809], [5.97, 9.893, 28.792]]}, "superlattice_after_relaxing": {"cell_A": [[7.992, 0.0, 0.0], [0.0, 11.302, 0.0], [0.0, 0.0, 31.793]], "symbols": ["Al", "As", "Al", "As", "Al", "As", "Al", "As", "Al", "As", "Al", "As", "Al", "As", "Al", "As", "Al", "As", "Al", "As", "Al", "As", "Al", "As", "Al", "As", "Al", "As", "Al", "As", "Al", "As", "Al", "As", "Al", "As", "Al", "As", "Al", "As", "Al", "As", "Al", "As", "Al", "As", "Al", "As", "Al", "As", "Al", "As", "Al", "As", "Al", "As", "Al", "As", "Al", "As", "Al", "As", "Al", "As", "Zn", "S", "Zn", "S", "Zn", "Te", "Zn", "S", "Zn", "S", "Zn", "S", "Zn", "S", "Zn", "Te", "Zn", "S", "Zn", "S", "Zn", "S", "Zn", "S", "Zn", "S", "Zn", "Te", "Zn", "Te", "Zn", "Te", "Zn", "S", "Zn", "S", "Zn", "Te", "Zn", "S", "Zn", "S", "Zn", "S", "Zn", "S", "Zn", "Te", "Zn", "S", "Zn", "S", "Zn", "S", "Zn", "S", "Zn", "S", "Zn", "Te", "Zn", "Te", "Zn", "Te"], "positions_A": [[-0.0, -0.004, 1.167], [0.0, 1.485, 3.09], [1.993, 2.895, 3.038], [1.993, 4.287, 1.04], [-0.0, 0.076, 5.086], [0.001, 1.498, 7.073], [1.997, 2.912, 7.057], [1.997, 4.311, 5.044], [0.001, 0.079, 9.065], [-0.002, 1.484, 11.066], [2.0, 2.889, 11.07], [1.999, 4.311, 9.07], [0.006, 0.095, 13.08], [0.023, 1.498, 15.078], [2.001, 2.907, 15.074], [2.002, 4.307, 13.068], [0.001, 5.691, 1.002], [-0.001, 7.156, 2.984], [2.002, 8.578, 3.057], [2.006, 9.949, 1.034], [0.0, 5.734, 5.007], [0.001, 7.131, 7.032], [1.999, 8.552, 7.072], [1.998, 9.967, 5.073], [0.002, 5.729, 9.051], [-0.001, 7.141, 11.058], [1.999, 8.557, 11.088], [1.999, 9.966, 9.078], [0.014, 5.724, 13.064], [0.031, 7.074, 15.096], [2.0, 8.532, 15.088], [1.999, 9.97, 13.106], [3.993, 0.085, 0.94], [3.994, 1.478, 2.976], [5.998, 2.896, 3.036], [5.996, 4.291, 1.036], [3.995, 0.082, 5.017], [3.995, 1.494, 7.033], [5.994, 2.911, 7.064], [5.994, 4.311, 5.046], [3.997, 0.083, 9.049], [4.001, 1.48, 11.069], [5.995, 2.904, 11.096], [5.994, 4.311, 9.081], [3.993, 0.097, 13.101], [3.976, 1.488, 15.126], [5.994, 2.868, 15.117], [5.995, 4.31, 13.118], [3.993, 5.625, 1.221], [3.994, 7.162, 3.102], [5.987, 8.575, 3.071], [5.982, 9.955, 1.068], [3.994, 5.725, 5.077], [3.995, 7.135, 7.073], [5.993, 8.547, 7.059], [5.993, 9.97, 5.074], [3.996, 5.726, 9.07], [4.0, 7.145, 11.058], [5.995, 8.565, 11.04], [5.995, 9.97, 9.044], [3.988, 5.724, 13.048], [3.97, 7.081, 15.06], [5.998, 8.41, 14.904], [5.996, 9.975, 13.037], [0.154, 0.057, 17.002], [0.022, 1.508, 18.875], [1.995, 2.8, 18.974], [2.003, 4.184, 17.022], [7.976, 0.098, 20.693], [0.013, 1.446, 22.904], [2.126, 2.938, 22.907], [1.996, 4.165, 20.89], [0.007, 5.562, 17.0], [0.026, 6.829, 18.999], [2.01, 8.19, 18.829], [2.002, 9.81, 17.041], [0.022, 5.501, 20.956], [0.053, 6.836, 22.949], [1.849, 8.395, 23.039], [1.996, 9.815, 20.866], [3.856, 0.075, 17.093], [3.971, 1.486, 19.021], [5.992, 2.771, 18.967], [5.998, 4.179, 17.039], [3.978, 0.2, 20.991], [3.97, 1.487, 22.968], [5.858, 2.909, 22.916], [5.992, 4.167, 20.891], [4.005, 5.544, 16.925], [3.965, 6.822, 18.887], [5.978, 8.043, 18.947], [5.996, 9.847, 17.071], [3.975, 5.424, 20.753], [3.98, 6.883, 22.901], [6.192, 8.241, 22.914], [5.971, 9.806, 20.874], [0.148, -0.06, 25.032], [0.018, 1.501, 26.784], [1.988, 2.802, 26.839], [2.001, 4.166, 24.92], [7.971, 0.079, 28.589], [-0.006, 1.473, 30.777], [2.14, 2.964, 30.817], [1.996, 4.161, 28.769], [0.009, 5.478, 24.901], [0.025, 6.843, 26.834], [2.015, 8.211, 26.699], [2.005, 9.809, 24.918], [0.011, 5.495, 28.797], [0.003, 6.905, 30.804], [1.827, 8.44, 30.959], [1.989, 9.806, 28.739], [3.858, 0.052, 24.897], [3.967, 1.473, 26.825], [5.991, 2.767, 26.807], [6.001, 4.164, 24.911], [3.982, 0.164, 28.796], [3.997, 1.454, 30.797], [5.849, 2.984, 30.801], [5.986, 4.165, 28.733], [4.006, 5.395, 25.01], [3.961, 6.84, 26.825], [5.971, 8.066, 26.878], [5.986, 9.807, 24.951], [3.979, 5.424, 28.682], [4.0, 6.976, 30.789], [6.178, 8.432, 31.02], [5.979, 9.794, 28.82]]}, "run_times": ["r²SCAN+rVV10 relaxation of a strained layer in VASP, 2 runs (4 to 32 atoms): 49 to 3,449 s each on 16 vCPUs (AMD EPYC, Intel Xeon).", "r²SCAN and HSE06 levels of a strained layer in VASP, 2 runs (4 to 32 atoms): 58 to 1,927 s each on 16 vCPUs (AMD EPYC).", "r²SCAN levels of a strained layer, without and with spin–orbit coupling, in VASP, 2 runs (4 to 32 atoms): 23 to 628 s each on 16 vCPUs (AMD EPYC).", "r²SCAN relaxation of the superlattice in VASP (128 atoms): 3,899 s on 60 vCPUs (AMD EPYC)."]}